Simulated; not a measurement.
{"formula": "SiC", "space_group": "P6_3mc", "property": "point defect", "of": {"defect": "interstitial O"}, "method": {"name": "r²SCAN supercell at one k-point, searched from several starting structures in PBEsol, corrected for its size, and set against HSE06's band edges, with the energies of the states that are stable or nearly so from a larger supercell of 184 atoms", "program": "VASP 6.6.1, with our DFT code for the band edges and the permittivity, and pydefect 0.10.1 for the correction", "known_error": "This sort of defect wasn't checked systematically, but donors' levels deeper than 0.1 eV were 0.4 eV from measured ones on average, and anion vacancies' 0.6 eV; formation energies were 0.5 eV off for Schottky and Frenkel pairs, nearly all in halides, and a like calculation of neutral oxygen vacancies was 0.8 eV off; those tests had no larger supercell."}, "notes": ["Charges from 0 to −2 were calculated, in a supercell of 96 atoms whose images lie 10.1 Å apart. There, at one mean-value k-point, away from Γ, VASP relaxed 21 defect structures with PBEsol, and then, with r²SCAN, the best at each charge that the defect held. A relaxation stops, often at its first step in the second functional, once it is predicted to gain under 4 meV more in the first or 8 meV in the second, and that gain is counted. One that runs out of steps may have up to 50 meV left. The size correction (after Kumagai and Oba) uses a static permittivity of 9.8 to 10.4 by axis.", "O₂ is taken as no richer than at 1000 K and 1 bar, and all else is at 0 K.", "Only its likeliest places were calculated, so a lower one may have been missed. Only the nearest neighbours are listed, so longer bonds may be left out. HSE06 often makes so wide a gap too narrow, by a few tenths of an eV or, in the widest, by over 2 eV, so levels may lie further from one edge or both than is given, and one just inside the true gap may be missed. The edges' error also passes into the formation energies of charged states, and of those with a shallow or localised carrier.", "The remaining notes are on the crystal's structure and ground state.", "A crystal with this formula and space group has been made, but this one began from another, predicted structure, and needn't have the same arrangement of atoms.", "The gap in r²SCAN is typically 20 to 30% too narrow, by our tests."], "structure": {"cell": {"a": 3.078, "c": 10.076}, "sites": [["Si", "2a", 0, 0, 0], ["Si", "2b", "1/3", "2/3", 0.2501], ["C", "2a", 0, 0, 0.1874], ["C", "2b", "1/3", "2/3", 0.4381]], "relaxed_in": "r²SCAN", "starting_structure": "a calculated one from the Alexandria database"}, "values": {"host_band_gap_eV": 3.14, "stable_charges": [0, -2], "further_charges_may_be_stable": true, "transition_levels": [{"charges": "0/-2", "above_valence_band_eV": 2.48, "below_conduction_band_eV": 0.66}], "formation_energy_with_fermi_level_at_valence_band_top_eV": {"0": 5.38, "-1": 8.83, "-2": 10.35}, "formation_energy_with_fermi_level_in_mid_gap_eV": 5.38, "growth_for_these_energies": {"favours_the_defect": "most", "chemical_potentials_from_elements_at_0_K_eV": {"O": -4.23}, "in_equilibrium_with": ["elemental C", "solid SiO₂ from the Materials Project"]}}, "ground_state": {"method": "r²SCAN", "program": "our DFT code", "energy_above_hull_meV_per_atom": 0, "magnetic_order": "none"}, "notes_on_the_results": {"notes": ["Aligned by the mean electrostatic potential, HSE06's valence-band top lies 0.49 eV below r²SCAN's, and its conduction-band bottom 0.04 eV above r²SCAN's, whose gap is 2.61 eV with the supercell's settings. Unless it is said below, a deep level stays put while those edges move, so its depth changes by that edge's shift.", "With r²SCAN, VASP also relaxed the states that are stable or nearly so in a larger supercell, of 184 atoms whose images lie 13.0 Å apart, and corrected them likewise. That changed their energies by −0.03 eV at 0, −0.08 eV at −1 and −0.04 eV at −2. The results include those changes, while the structures and any other state's energy are the first cell's. Counting from the valence-band top, the first cell alone gave (0/−2) at 2.49 eV.", "The level (0/−2) takes more than one electron at once (negative U), and there the charge −1 lies 0.97 eV higher.", "At a charge of −2, it has 4 Si at 1.78 Å. At a charge of 0, it has 1 C at 1.41 Å and 1 Si at 1.59 Å.", "From its element at 0 K, whatever else that would form, it costs 4.23 eV less.", "No run was made at a positive charge, since the search stops where PBEsol shows no level of the defect's own for more holes, so such a state isn't ruled out.", "The functionals r²SCAN, HSE06 and DD-RSH-CAM agree that this defect can turn negative (an acceptor level), and that it is stable at a charge of 0 and −2. A level counts here however deep it is, and needn't dope the crystal. Further charges may be stable in each. The one level that can be compared is (0/−2): r²SCAN, HSE06 and DD-RSH-CAM put it 79%, 79% and 79% of the way up their gaps, and differ by under 1% of the gap. These results aren't independent: each hybrid starts from r²SCAN's structures and spins and tries no other charge, and r²SCAN takes HSE06's band edges.", "Across a series of dopants between the atoms in this crystal, r²SCAN, HSE06 and DD-RSH-CAM mostly agree on the trend of the levels that all three give as values. Among 19 dopants, 210 pairs of those levels have the same charges and lie at least 5% of the gap apart in some functional, and all three put 181 of these pairs in the same order. That leaves out any level that one of them doesn't settle, on which they may agree less. On whether a dopant can turn positive, negative, both or neither anywhere in the gap, they agree for 19 of the 19 whose stable charges all three give."]}, "run_times": {"this_property": ["Our DFT code, r²SCAN single point (8 atoms, 192 k-points): 10 s on 4 vCPUs (Intel Xeon).", "Our DFT code, HSE06 single point with band energies (8 atoms, 192 k-points, bands at 2 k-points): 10 s on 16 vCPUs (Intel Xeon).", "Our DFT code, r²SCAN single point with band energies (8 atoms, 300 k-points, bands at 4 k-points): 7 s on 4 vCPUs (Intel Xeon).", "Our DFT code, r²SCAN DFPT Γ-point phonons, permittivity and Born charges with their ground state (8 atoms, 192 k-points, further k-points of its own for the field's response): 13 s on 16 vCPUs (Intel Xeon).", "pydefect, finite-size charge corrections, 19 runs: 2 to 4 s each on 4 vCPUs (AMD EPYC), summing to 50 s.", "Its runs, timed or not, include those on the perfect crystal, and any on an element, but not those behind its hull of competing phases."]}}